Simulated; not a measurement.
{"formula": "In3CrZr3S8", "space_group": "P2_1/m", "property": "relaxed structure and formation energy", "method": {"name": "r²SCAN", "program": "dft", "known_error": "On magnetic metals in our tests, it missed measured formation enthalpies by 0.08 eV per atom and volumes by 2% on average. Its competing phases and elements may have used any of our builds. Put on one zero, their energies agreed within 0.13 meV per atom in nine of ten, but about one magnetic run in fifty ended in another state."}, "notes": ["A learned potential took the relaxation's first steps, and DFT finished it. No distortion of lower symmetry was looked for, except any that an order of spins or orbitals brings, so the crystal may be unstable against one.", "The hull is built from a list of measured and predicted phases of these elements, in the same method. Most of those were relaxed by a learned potential and then loosely by DFT, which in a few left the potential's cell as it was.", "In our tests the cohesive energies of 22 transition metals missed by 0.4 eV per atom on average, and a compound carries its elements' errors in proportion.", "The states at the Fermi level are averaged over about 0.1 eV.", "A label such as In1 counts that element's sites, in the structure's order.", "Our list of phases has no other structure of this formula, so none was compared.", "Without a U, r²SCAN can turn an insulating sulfide or selenide with moments into a metal, as r²SCAN did GaV₄S₈ in our tests, though most such metals had no gap in HSE06 either.", "r²SCAN can give a metal moments that are too large, or that the real one lacks, and can choose the wrong order."], "caution": "Some of these results are doubtful; see the notes after them.", "structure": {"cell": {"a": 9.024, "b": 7.205, "c": 11.438, "beta": 105.65}, "sites": [["In", "2a", 0, 0, 0], ["In", "2d", 0.5, 0, 0.5], ["In", "2e", 0.2101, 0.25, 0.2403], ["Cr", "2e", 0.7493, 0.25, 0.2505], ["Zr", "2b", 0.5, 0, 0], ["Zr", "2c", 0, 0, 0.5], ["Zr", "2e", 0.2493, 0.25, 0.7441], ["S", "2e", 0.2105, 0.25, 0.5136], ["S", "2e", 0.2932, 0.25, 0.9774], ["S", "2e", 0.7106, 0.25, 0.0284], ["S", "2e", 0.7882, 0.25, 0.4722], ["S", "4f", 0.0502, 0.5109, 0.7331], ["S", "4f", 0.45, 0.5113, 0.7668]], "relaxed_in": "r²SCAN", "before_relaxation": {"source": "a calculated one from the Alexandria database", "space_group": "R-3m", "cell": {"a": 7.209, "c": 23.571}, "sites": [["In", "9d", 0.5, 0, 0.5], ["Cr", "3a", 0, 0, 0], ["Zr", "9e", 0.5, 0, 0], ["S", "6c", 0, 0, 0.2679], ["S", "18h", 0.1585, 0.8415, 0.0624]]}}, "values": {"formation_energy_eV_per_atom": -1.226, "energy_above_hull_meV_per_atom": 73, "cohesive_energy_eV_per_atom": 4.65, "band_gap_eV": 0.0, "states_at_fermi_level_per_eV_per_atom": 0.45, "unenhanced_sommerfeld_coefficient_mJ_per_K2_per_mol_of_atoms": 1.07, "density_g_per_cm3": 4.3, "volume_Å3_per_atom": 23.87, "magnetic_order": "antiferromagnetic", "kind_of_order_is_decided_in_this_method": false, "net_moment_μB_per_formula_unit": 0.0, "dimensions_of_bonding": 3, "is_polar": false, "nearest_neighbours_Å": {"Cr–S": 2.46, "Zr–S": 2.56, "In–S": 2.99}, "neighbours": {"In1": "6 S (2 at 3.21, 2 at 3.26 and 2 at 3.27 Å) and 4 In (2 at 3.40 and 2 at 3.60 Å)", "In2 and In3": "6 S at 2.99 to 3.54 Å and 2 In at 3.40 to 3.60 Å", "Cr": "6 S (3 at 2.46 and 3 at 2.47 Å) [CrS₆ octahedron]", "Zr1, Zr2 and Zr3": "6 S at 2.56 to 2.59 Å [ZrS₆ octahedron, angles 86 to 94°]", "S1 and S2": "3 Zr at 2.56 to 2.59 Å and 3 In at 3.12 to 3.29 Å", "S3, S4, S5 and S6": "1 Cr at 2.46 to 2.47 Å, 2 Zr at 2.57 to 2.58 Å and 2 In at 2.99 to 3.54 Å"}, "shortest_distances_of_other_pairs_Å": {"Zr–Zr": 3.57, "Cr–Zr": 3.6}, "lowest_mixture_of_other_formulas": [{"formula": "Zr5S8", "space_group": "R-3m", "share_of_atoms": 0.52, "formation_energy_eV_per_atom": -1.854, "structure_is_by_analogy": true}, {"formula": "InS", "space_group": "P6_3/mmc", "share_of_atoms": 0.249, "formation_energy_eV_per_atom": -0.707, "structure_is_by_analogy": true}, {"formula": "Cr3S4", "space_group": "C2/m", "share_of_atoms": 0.156, "formation_energy_eV_per_atom": -1.019, "structure_is_from": "the Materials Project"}, {"formula": "In", "share_of_atoms": 0.076}], "energy_above_that_mixture_meV_per_atom": 73}, "notes_on_the_results": {"notes": ["In a separate calculation of its elastic constants at 0 K, a strain lowered the structure's energy, so it came out mechanically unstable. These values are for it undistorted.", "The crystal's relaxation began in space group R-3m with 15 atoms in the primitive cell, and didn't keep that symmetry.", "Through its 6 S, each In shares edges with 4 In, 2 Cr and 4 Zr, and corners with 6 Zr. Through its 6 S, Cr shares edges with 6 In and 6 Zr. Through its 6 S, each Zr shares edges with 4 In, 2 Cr and 4 Zr, and corners with 6 In.", "The formation energy is relative to tetragonal In, antiferromagnetic bcc Cr, ω-Zr (lower in r²SCAN than its usual form) and orthorhombic S₈.", "The InS in the mixture lies 5 meV per atom below a measured form, which is in space group Pnnm (COD 1540925).", "The magnetic order is undecided, since the lowest states are too close to rank with confidence.", "Against the structure on which the magnetic orders were first compared, the lowest one's relaxation strains the crystal by up to 1.5% and shifts atoms by up to 0.34 Å.", "Its Fermi level lies about 0.7 eV above a gap of about 0.7 eV, with 8 electrons between them for every 60 atoms."]}, "run_times": {"relaxation_and_ground_state": ["The learned potential PET-OMat, first guess at the structure, which DFT may not use (15 atoms): 10 s on 4 vCPUs (AMD EPYC).", "r²SCAN single point, 7 runs (15 atoms): from 11 s (36 k-points, spin-polarised) to 21 s (50 k-points, spin-polarised, light settings) on 4 vCPUs (AMD EPYC), summing to 1.8 min.", "r²SCAN single point, 6 runs (spin-polarised, light settings): from 10 s (15 atoms, 128 k-points) to 75 s (60 atoms, 32 k-points) on 16 vCPUs (AMD EPYC), summing to 3.3 min.", "r²SCAN relaxation, 7 runs (spin-polarised): from 19 s (15 atoms, 245 k-points, 2 steps) to 7.0 min (60 atoms, 36 k-points, 12 steps) on 16 vCPUs (AMD EPYC), summing to 16 min.", "r²SCAN relaxation, 2 runs (30 atoms, spin-polarised): 25 min (120 k-points, 6 steps) and 27 min (60 k-points, 11 steps) on 32 vCPUs (AMD EPYC).", "r²SCAN single point with band energies (60 atoms, 80 k-points, bands at 84 k-points, spin-polarised): 5.1 min on 16 vCPUs (AMD EPYC).", "Together these used 34 vCPU-hours."]}}